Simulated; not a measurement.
{"formula": "Na2PdF5", "space_group": "C2/m", "property": "relaxed structure and formation energy", "method": {"name": "r²SCAN", "program": "dft", "known_error": "On oxides and halides in our tests, it missed measured formation enthalpies by 0.07 eV per atom and volumes by 1% on average. Its competing phases and elements may have used any of our builds. Put on one zero, their energies agreed within 0.13 meV per atom in nine of ten, but about one magnetic run in fifty ended in another state."}, "notes": ["A learned potential took the relaxation's first steps, and DFT finished it. No distortion of lower symmetry was looked for, except any that an order of spins or orbitals brings, so the crystal may be unstable against one.", "The hull is built from a list of measured and predicted phases of these elements, in the same method. Most of those were relaxed by a learned potential and then loosely by DFT, which in a few left the potential's cell as it was.", "In our tests the cohesive energies of 22 transition metals missed by 0.4 eV per atom on average, and a compound carries its elements' errors in proportion.", "A label such as F1 counts that element's sites, in the structure's order.", "The formation energy is relative to bcc Na, fcc Pd (ferromagnetic in r²SCAN, unlike the real metal; the moments lower that metal by about 10 meV per Pd atom) and F₂ molecules.", "Our list of phases has no other structure of this formula, so none was compared.", "Its gap is called direct or indirect in the zone of the magnetic cell, which is twice as large as the crystal's primitive cell and folds its bands.", "r²SCAN can choose the wrong magnetic order, or give one to a crystal that really has none."], "caution": "Some of these results are doubtful; see the notes after them.", "values": {"formation_energy_eV_per_atom": -2.282, "energy_above_hull_meV_per_atom": 10, "cohesive_energy_eV_per_atom": 3.61, "band_gap_eV": 1.2, "gap_is_direct": false, "least_direct_gap_eV": 1.24, "density_g_per_cm3": 3.48, "volume_Å3_per_atom": 14.76, "magnetic_order": "antiferromagnetic", "kind_of_order_is_decided_in_this_method": true, "net_moment_μB_per_formula_unit": 0.0, "dimensions_of_bonding": 3, "is_polar": false, "nearest_neighbours_Å": {"Pd–F": 1.94, "Na–F": 2.22}, "neighbours": {"Na": "6 F at 2.22 to 2.44 Å", "Pd": "6 F (2 at 1.94, 2 at 1.96 and 2 at 2.18 Å)", "F1": "2 Pd at 2.18 Å (180° apart) and 2 Na at 2.44 Å", "F2": "1 Pd at 1.94 Å and 2 Na at 2.22 and 2.30 Å", "F3": "1 Pd at 1.96 Å and 3 Na (2 at 2.27 and 1 at 2.40 Å)"}, "shortest_distances_of_other_pairs_Å": {"Na–Pd": 3.27, "Na–Na": 3.47}, "lowest_mixture_of_other_formulas": [{"formula": "Na2PdF6", "space_group": "P321", "share_of_atoms": 0.562, "formation_energy_eV_per_atom": -2.256, "structure_is_from": "the Materials Project"}, {"formula": "Na2PdF4", "space_group": "P2_1/c", "share_of_atoms": 0.438, "formation_energy_eV_per_atom": -2.337, "structure_is_from": "the Materials Project"}], "energy_above_that_mixture_meV_per_atom": 10}, "structure": {"cell": {"a": 10.197, "b": 4.356, "c": 6.585, "beta": 126.15}, "sites": [["Na", "4i", 0.204, 0, 0.751], ["Pd", "2a", 0, 0, 0], ["F", "2b", 0, 0.5, 0], ["F", "4i", 0.0497, 0, 0.334], ["F", "4i", 0.2312, 0, 0.1383]], "relaxed_in": "r²SCAN", "before_relaxation": {"source": "a calculated one from the Alexandria database", "space_group": "C2/m", "cell": {"a": 10.56, "b": 4.415, "c": 6.703, "beta": 126.51}, "sites": [["Na", "4i", 0.2032, 0, 0.7503], ["Pd", "2a", 0, 0, 0], ["F", "2b", 0, 0.5, 0], ["F", "4i", 0.0462, 0, 0.3323], ["F", "4i", 0.228, 0, 0.1419]]}}, "notes_on_the_results": {"notes": ["Through its 6 F, Na shares edges with 3 Na and 3 Pd, and corners with 3 Na (Na–F–Na 148 to 180°) and 1 Pd. Through its 6 F, Pd shares edges with 6 Na, and corners with 2 Na and 2 Pd (Pd–F–Pd 180°).", "The relaxed crystal is itself among the listed phases, one from Alexandria.", "Without a U, the gap in r²SCAN of a compound with moments on an open d shell can be several times too narrow."]}, "run_times": {"relaxation_and_ground_state": ["The learned potential PET-MAD, first guess at the structure, which DFT may not use (8 atoms): 15 s on 4 vCPUs (Intel Xeon).", "r²SCAN single point, 7 runs (8 atoms): from 5 s (240 k-points, light settings) to 10 s (240 k-points, spin-polarised, light settings) on 4 vCPUs (AMD EPYC), summing to 49 s.", "r²SCAN single point, 7 runs: from 3 s (16 atoms, 120 k-points, spin-polarised, light settings) to 35 s (16 atoms, 128 k-points, spin-polarised, light settings) on 16 vCPUs, summing to 91 s.", "r²SCAN relaxation, 5 runs: from 8 s (8 atoms, 360 k-points, spin-polarised, 5 steps) to 35 s (16 atoms, 196 k-points, spin-polarised, 5 steps) on 16 vCPUs, summing to 96 s.", "r²SCAN single point with band energies, 3 runs (16 atoms, 196 k-points, spin-polarised): from 10 s (bands at 30 k-points) to 23 s (bands at 74 k-points) on 16 vCPUs, summing to 46 s.", "Together these used 66 vCPU-minutes."]}}